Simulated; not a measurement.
{"material": "amorphous Y₀.₇Ti₀.₃O₁.₆₅ on GaN", "family": "amorphous insulators on GaN and silicon carbide", "design": {"channel": "GaN", "host": "Y", "guest": "Ti", "share": 0.3, "nitrogen": 0}, "what": "one periodic stack of amorphous Y₀.₇Ti₀.₃O₁.₆₅ and GaN(0001), with two interfaces", "formula": "Ga120Ti12Y28H18N120O75", "method": "Quenched from the melt with the learned potential PET-MAD, and partly relaxed in r²SCAN with the channel's inner planes held. The barriers use this stack's line-up, HSE06 edges for the channel, and dielectric-dependent PBE0 edges for the vibrating glass. The channel is two mirrored halves, whose backs are capped with hydrogen and face each other across a gap.", "check_against_measurements": {"summary": "Barriers for holes were compared with 18 photoemission values from three groups, mostly of simple oxides on GaN. A change of insulator within one group's values was 0.63 eV off, against 1.03 eV for predicting no change, but among the metal oxides alone it was hardly better than predicting no change. Barriers for electrons failed the same check (1.6 eV off, no better than no change), and oxynitrides, the interface's own dipole and the other properties are unchecked.", "properties": {"barrier for holes": {"bar": "missed, with an error in a change of 0.63 eV, where 0.5 was allowed and predicting no change gives 1.03", "least_change_taken_as_resolved": "0.65 eV"}}, "failed": {"barrier for electrons": "an error in a change of 1.63 eV, against a bar of 0.50 and 1.60 for predicting no change"}}, "known_limit": "Against 12 measured cases on GaN and SiC, ten of this method's conduction edges were within about 0.8 eV, as often high as low. MgO's was about 3 eV too low, and that of an oxide of Al and Ti 1.5 eV too high. So a change in the barrier for electrons between insulators was no better than predicting none.", "caveats": ["By our own rule, a cell is partly crystallised if its cations' strongest Bragg peak is over half a perfect crystal's. Glassy ones have 0.15 to 0.4 of it, and some lie between.", "The hybrid's gaps of these glasses can miss those of real films by about 2 eV either way. Silica's is 9.9 eV against a measured 8.9 (Afanas'ev and Stesmans, 2000), and MgO's barriers on GaN are 2.3 eV for holes and 0.1 for electrons, against a measured 1.2 and 2.8 (Supardan and colleagues, 2019)."], "quench_ps": 13.8, "partly_crystallised": false, "strongest_bragg_peak_of_the_cations": 0.211, "barriers_ev": {"electrons": 1.455, "holes": 0.913}, "r2scan_gap_at_one_k_point_ev": 2.256, "largest_force_left_ev_angstrom": 0.083, "structure_from_learned_potential": {"lattice_angstrom": [[9.567, 5.524, 0.0], [-9.567, 5.524, 0.0], [0.0, 0.0, 45.72]], "sites_fractional": [["Ga", 0.0065, 0.505, 0.6136], ["Ga", 0.1722, 0.8356, 0.6163], ["Ga", 0.0017, 0.9989, 0.6107], ["Ga", 0.1681, 0.3329, 0.6128], ["Ga", 0.3289, 0.6567, 0.6132], ["Ga", 0.3287, 0.1662, 0.6152], ["Ga", 0.5052, 0.5021, 0.6155], ["Ga", 0.6724, 0.8382, 0.6142], ["Ga", 0.4992, 0.0062, 0.6138], ["Ga", 0.6678, 0.3329, 0.6058], ["Ga", 0.8366, 0.6708, 0.6157], ["Ga", 0.8303, 0.1707, 0.6154], ["N", 0.1709, 0.6705, 0.5992], ["N", 0.3326, 0.0031, 0.6], ["N", 0.1677, 0.1682, 0.5984], ["N", 0.3373, 0.4956, 0.5991], ["N", 0.4995, 0.8343, 0.6016], ["N", 0.4992, 0.3321, 0.6002], ["N", 0.6699, 0.6695, 0.6005], ["N", 0.8347, 0.0064, 0.5998], ["N", 0.6658, 0.1659, 0.598], ["N", 0.8353, 0.5021, 0.6002], ["N", 0.0033, 0.83, 0.5994], ["N", 0.0004, 0.3343, 0.6001], ["Ga", 0.1678, 0.6682, 0.557], ["Ga", 0.3324, 1.0, 0.5575], ["Ga", 0.1672, 0.1672, 0.5564], ["Ga", 0.3338, 0.4994, 0.5568], ["Ga", 0.4998, 0.8332, 0.5579], ["Ga", 0.4974, 0.3329, 0.5566], ["Ga", 0.6672, 0.6671, 0.5576], ["Ga", 0.8332, 0.001, 0.5571], ["Ga", 0.6666, 0.1646, 0.5556], ["Ga", 0.8357, 0.5026, 0.5565], ["Ga", 0.001, 0.8322, 0.5571], ["Ga", 1.0, 0.3331, 0.5573], ["N", 0.0, 0.5, 0.5429], ["N", 0.1667, 0.8333, 0.5429], ["N", 0.0, 0.0, 0.5429], ["N", 0.1667, 0.3333, 0.5429], ["N", 0.3333, 0.6667, 0.5429], ["N", 0.3333, 0.1667, 0.5429], ["N", 0.5, 0.5, 0.5429], ["N", 0.6667, 0.8333, 0.5429], ["N", 0.5, 0.0, 0.5429], ["N", 0.6667, 0.3333, 0.5429], ["N", 0.8333, 0.6667, 0.5429], ["N", 0.8333, 0.1667, 0.5429], ["Ga", 0.0, 0.5, 0.5001], ["Ga", 0.1667, 0.8333, 0.5001], ["Ga", 0.0, 0.0, 0.5001], ["Ga", 0.1667, 0.3333, 0.5001], ["Ga", 0.3333, 0.6667, 0.5001], ["Ga", 0.3333, 0.1667, 0.5001], ["Ga", 0.5, 0.5, 0.5001], ["Ga", 0.6667, 0.8333, 0.5001], ["Ga", 0.5, 0.0, 0.5001], ["Ga", 0.6667, 0.3333, 0.5001], ["Ga", 0.8333, 0.6667, 0.5001], ["Ga", 0.8333, 0.1667, 0.5001], ["N", 0.1667, 0.6667, 0.4861], ["N", 0.3333, 1.0, 0.4861], ["N", 0.1667, 0.1667, 0.4861], ["N", 0.3333, 0.5, 0.4861], ["N", 0.5, 0.8333, 0.4861], ["N", 0.5, 0.3333, 0.4861], ["N", 0.6667, 0.6667, 0.4861], ["N", 0.8333, 1.0, 0.4861], ["N", 0.6667, 0.1667, 0.4861], ["N", 0.8333, 0.5, 0.4861], ["N", 0.0, 0.8333, 0.4861], ["N", 1.0, 0.3333, 0.4861], ["Ga", 0.1667, 0.6667, 0.4433], ["Ga", 0.3333, 1.0, 0.4433], ["Ga", 0.1667, 0.1667, 0.4433], ["Ga", 0.3333, 0.5, 0.4433], ["Ga", 0.5, 0.8333, 0.4433], ["Ga", 0.5, 0.3333, 0.4433], ["Ga", 0.6667, 0.6667, 0.4433], ["Ga", 0.8333, 1.0, 0.4433], ["Ga", 0.6667, 0.1667, 0.4433], ["Ga", 0.8333, 0.5, 0.4433], ["Ga", 0.0, 0.8333, 0.4433], ["Ga", 1.0, 0.3333, 0.4433], ["N", 0.0, 0.5, 0.4293], ["N", 0.1667, 0.8333, 0.4293], ["N", 0.0, 0.0, 0.4293], ["N", 0.1667, 0.3333, 0.4293], ["N", 0.3333, 0.6667, 0.4293], ["N", 0.3333, 0.1667, 0.4293], ["N", 0.5, 0.5, 0.4293], ["N", 0.6667, 0.8333, 0.4293], ["N", 0.5, 0.0, 0.4293], ["N", 0.6667, 0.3333, 0.4293], ["N", 0.8333, 0.6667, 0.4293], ["N", 0.8333, 0.1667, 0.4293], ["Ga", 0.0, 0.5, 0.3865], ["Ga", 0.1667, 0.8333, 0.3865], ["Ga", 0.0, 0.0, 0.3865], ["Ga", 0.1667, 0.3333, 0.3865], ["Ga", 0.3333, 0.6667, 0.3865], ["Ga", 0.3333, 0.1667, 0.3865], ["Ga", 0.5, 0.5, 0.3865], ["Ga", 0.6667, 0.8333, 0.3865], ["Ga", 0.5, 0.0, 0.3865], ["Ga", 0.6667, 0.3333, 0.3865], ["Ga", 0.8333, 0.6667, 0.3865], ["Ga", 0.8333, 0.1667, 0.3865], ["N", 0.1667, 0.6667, 0.3725], ["N", 0.3333, 1.0, 0.3725], ["N", 0.1667, 0.1667, 0.3725], ["N", 0.3333, 0.5, 0.3725], ["N", 0.5, 0.8333, 0.3725], ["N", 0.5, 0.3333, 0.3725], ["N", 0.6667, 0.6667, 0.3725], ["N", 0.8333, 1.0, 0.3725], ["N", 0.6667, 0.1667, 0.3725], ["N", 0.8333, 0.5, 0.3725], ["N", 0.0, 0.8333, 0.3725], ["N", 1.0, 0.3333, 0.3725], ["H", 0.3333, 1.0, 0.3501], ["H", 0.1667, 0.1667, 0.3501], ["H", 0.3333, 0.5, 0.3501], ["H", 0.5, 0.8333, 0.3501], ["H", 0.6667, 0.6667, 0.3501], ["H", 0.6667, 0.1667, 0.3501], ["H", 0.8333, 0.5, 0.3501], ["H", 0.0, 0.8333, 0.3501], ["H", 1.0, 0.3333, 0.3501], ["Ga", 0.0016, 0.5009, 0.9988], ["Ga", 0.1678, 0.8352, 0.998], ["Ga", 0.0042, 0.0057, 0.9982], ["Ga", 0.1653, 0.3334, 0.9994], ["Ga", 0.3322, 0.6659, 0.0007], ["Ga", 0.3308, 0.1651, 0.9981], ["Ga", 0.4989, 0.497, 0.0009], ["Ga", 0.6673, 0.8336, 0.0077], ["Ga", 0.5012, 0.0035, 0.001], ["Ga", 0.6649, 0.331, 0.0003], ["Ga", 0.8318, 0.6632, 0.9978], ["Ga", 0.8315, 0.1646, 0.0011], ["N", 0.1665, 0.6687, 0.0139], ["N", 0.3326, 0.9995, 0.0139], ["N", 0.1683, 0.1703, 0.0143], ["N", 0.3341, 0.5001, 0.0139], ["N", 0.4995, 0.8334, 0.0143], ["N", 0.4982, 0.3294, 0.014], ["N", 0.6679, 0.6661, 0.014], ["N", 0.8353, 0.9996, 0.0145], ["N", 0.6676, 0.1681, 0.015], ["N", 0.8333, 0.4983, 0.0133], ["N", 0.9974, 0.833, 0.012], ["N", 0.9977, 0.3328, 0.0139], ["Ga", 0.166, 0.6673, 0.0564], ["Ga", 0.3324, 0.0, 0.0563], ["Ga", 0.1676, 0.1676, 0.0564], ["Ga", 0.333, 0.4994, 0.0567], ["Ga", 0.4982, 0.8333, 0.0577], ["Ga", 0.4991, 0.3314, 0.0566], ["Ga", 0.6674, 0.6648, 0.0575], ["Ga", 0.8361, 0.0019, 0.0576], ["Ga", 0.667, 0.1674, 0.0572], ["Ga", 0.8338, 0.4996, 0.0562], ["Ga", 0.9999, 0.8334, 0.0554], ["Ga", 0.0003, 0.3341, 0.0565], ["N", 0.0, 0.5, 0.0708], ["N", 0.1667, 0.8333, 0.0708], ["N", 0.0, 0.0, 0.0708], ["N", 0.1667, 0.3333, 0.0708], ["N", 0.3333, 0.6667, 0.0708], ["N", 0.3333, 0.1667, 0.0708], ["N", 0.5, 0.5, 0.0708], ["N", 0.6667, 0.8333, 0.0708], ["N", 0.5, 0.0, 0.0708], ["N", 0.6667, 0.3333, 0.0708], ["N", 0.8333, 0.6667, 0.0708], ["N", 0.8333, 0.1667, 0.0708], ["Ga", 0.0, 0.5, 0.1136], ["Ga", 0.1667, 0.8333, 0.1136], ["Ga", 0.0, 0.0, 0.1136], ["Ga", 0.1667, 0.3333, 0.1136], ["Ga", 0.3333, 0.6667, 0.1136], ["Ga", 0.3333, 0.1667, 0.1136], ["Ga", 0.5, 0.5, 0.1136], ["Ga", 0.6667, 0.8333, 0.1136], ["Ga", 0.5, 0.0, 0.1136], ["Ga", 0.6667, 0.3333, 0.1136], ["Ga", 0.8333, 0.6667, 0.1136], ["Ga", 0.8333, 0.1667, 0.1136], ["N", 0.1667, 0.6667, 0.1276], ["N", 0.3333, 1.0, 0.1276], ["N", 0.1667, 0.1667, 0.1276], ["N", 0.3333, 0.5, 0.1276], ["N", 0.5, 0.8333, 0.1276], ["N", 0.5, 0.3333, 0.1276], ["N", 0.6667, 0.6667, 0.1276], ["N", 0.8333, 1.0, 0.1276], ["N", 0.6667, 0.1667, 0.1276], ["N", 0.8333, 0.5, 0.1276], ["N", 0.0, 0.8333, 0.1276], ["N", 1.0, 0.3333, 0.1276], ["Ga", 0.1667, 0.6667, 0.1704], ["Ga", 0.3333, 1.0, 0.1704], ["Ga", 0.1667, 0.1667, 0.1704], ["Ga", 0.3333, 0.5, 0.1704], ["Ga", 0.5, 0.8333, 0.1704], ["Ga", 0.5, 0.3333, 0.1704], ["Ga", 0.6667, 0.6667, 0.1704], ["Ga", 0.8333, 1.0, 0.1704], ["Ga", 0.6667, 0.1667, 0.1704], ["Ga", 0.8333, 0.5, 0.1704], ["Ga", 0.0, 0.8333, 0.1704], ["Ga", 1.0, 0.3333, 0.1704], ["N", 0.0, 0.5, 0.1844], ["N", 0.1667, 0.8333, 0.1844], ["N", 0.0, 0.0, 0.1844], ["N", 0.1667, 0.3333, 0.1844], ["N", 0.3333, 0.6667, 0.1844], ["N", 0.3333, 0.1667, 0.1844], ["N", 0.5, 0.5, 0.1844], ["N", 0.6667, 0.8333, 0.1844], ["N", 0.5, 0.0, 0.1844], ["N", 0.6667, 0.3333, 0.1844], ["N", 0.8333, 0.6667, 0.1844], ["N", 0.8333, 0.1667, 0.1844], ["Ga", 0.0, 0.5, 0.2272], ["Ga", 0.1667, 0.8333, 0.2272], ["Ga", 0.0, 0.0, 0.2272], ["Ga", 0.1667, 0.3333, 0.2272], ["Ga", 0.3333, 0.6667, 0.2272], ["Ga", 0.3333, 0.1667, 0.2272], ["Ga", 0.5, 0.5, 0.2272], ["Ga", 0.6667, 0.8333, 0.2272], ["Ga", 0.5, 0.0, 0.2272], ["Ga", 0.6667, 0.3333, 0.2272], ["Ga", 0.8333, 0.6667, 0.2272], ["Ga", 0.8333, 0.1667, 0.2272], ["N", 0.1667, 0.6667, 0.2412], ["N", 0.3333, 1.0, 0.2412], ["N", 0.1667, 0.1667, 0.2412], ["N", 0.3333, 0.5, 0.2412], ["N", 0.5, 0.8333, 0.2412], ["N", 0.5, 0.3333, 0.2412], ["N", 0.6667, 0.6667, 0.2412], ["N", 0.8333, 1.0, 0.2412], ["N", 0.6667, 0.1667, 0.2412], ["N", 0.8333, 0.5, 0.2412], ["N", 0.0, 0.8333, 0.2412], ["N", 1.0, 0.3333, 0.2412], ["H", 0.3333, 1.0, 0.2635], ["H", 0.1667, 0.1667, 0.2635], ["H", 0.3333, 0.5, 0.2635], ["H", 0.5, 0.8333, 0.2635], ["H", 0.6667, 0.6667, 0.2635], ["H", 0.6667, 0.1667, 0.2635], ["H", 0.8333, 0.5, 0.2635], ["H", 0.0, 0.8333, 0.2635], ["H", 1.0, 0.3333, 0.2635], ["O", 0.8455, 0.0459, 0.7909], ["Y", 0.3168, 0.32, 0.8884], ["Y", 0.9889, 0.1887, 0.9294], ["O", 0.962, 0.1241, 0.6877], ["Y", 0.6283, 0.929, 0.879], ["O", 0.03, 0.5252, 0.9585], ["O", 0.531, 0.491, 0.9622], ["Y", 0.075, 0.1184, 0.7998], ["O", 0.6851, 0.8604, 0.6546], ["O", 0.0521, 0.3933, 0.7668], ["O", 0.2004, 0.4266, 0.9043], ["O", 0.1492, 0.8073, 0.8202], ["Ti", 0.5086, 0.2553, 0.8283], ["O", 0.1719, 0.8469, 0.9576], ["Y", 0.0558, 0.438, 0.8139], ["O", 0.8399, 0.2666, 0.8302], ["O", 0.0299, 0.1597, 0.7489], ["Y", 0.2612, 0.9516, 0.8609], ["O", 0.5406, 0.1216, 0.8137], ["O", 0.802, 0.21, 0.6533], ["O", 0.9802, 0.9596, 0.8331], ["O", 0.713, 0.4296, 0.7578], ["Y", 0.9065, 0.442, 0.7428], ["Y", 0.6474, 0.5622, 0.8714], ["O", 0.333, 0.5303, 0.7595], ["O", 0.3229, 0.08, 0.7353], ["Y", 0.6579, 0.1398, 0.692], ["Ti", 0.8377, 0.0976, 0.7485], ["O", 0.5232, 0.488, 0.6549], ["O", 0.8005, 0.6247, 0.8315], ["O", 0.18, 0.656, 0.9114], ["Ti", 0.7564, 0.5402, 0.7909], ["O", 0.432, 0.9132, 0.7065], ["O", 0.7192, 0.7864, 0.8649], ["O", 0.7917, 0.5255, 0.9026], ["O", 0.8575, 0.4588, 0.6971], ["Y", 0.3055, 0.7001, 0.7323], ["O", 0.3113, 0.8084, 0.7712], ["O", 0.5515, 0.2473, 0.7007], ["O", 0.9435, 0.5692, 0.791], ["O", 0.0331, 0.5271, 0.6527], ["Ti", 0.1619, 0.0122, 0.9354], ["O", 0.1359, 0.1255, 0.9043], ["O", 0.8444, 0.0498, 0.8952], ["O", 0.633, 0.3512, 0.8557], ["O", 0.0999, 0.983, 0.7017], ["O", 0.8482, 0.2339, 0.7207], ["Y", 0.3311, 0.0271, 0.6865], ["Ti", 0.6465, 0.4663, 0.9396], ["O", 0.3005, 0.163, 0.655], ["Y", 0.8492, 0.8846, 0.6849], ["O", 0.0066, 0.5323, 0.8535], ["Ti", 0.7226, 0.1213, 0.8076], ["Y", 0.3003, 0.6227, 0.8747], ["O", 0.4677, 0.7612, 0.9033], ["O", 0.3297, 0.6692, 0.9601], ["O", 0.8477, 0.2914, 0.9171], ["Y", 0.9895, 0.3439, 0.6794], ["Y", 0.6754, 0.4921, 0.6879], ["O", 0.6561, 0.3146, 0.9577], ["Y", 0.108, 0.788, 0.7719], ["Ti", 0.1639, 0.0887, 0.7366], ["O", 0.0136, 0.9889, 0.6499], ["Y", 0.0161, 0.6754, 0.6816], ["O", 0.2754, 0.6018, 0.8243], ["Ti", 0.1841, 0.3679, 0.7457], ["Ti", 0.1239, 0.1474, 0.6738], ["O", 0.7776, 0.6967, 0.711], ["Y", 0.3803, 0.4834, 0.8076], ["Y", 0.3753, 0.8707, 0.9295], ["O", 0.5169, 0.4728, 0.7209], ["O", 0.6448, 0.9545, 0.829], ["Y", 0.7588, 0.8321, 0.8163], ["O", 0.505, 0.0249, 0.6539], ["O", 0.5473, 0.4031, 0.8013], ["O", 0.5256, 0.0157, 0.9616], ["O", 0.0253, 0.0505, 0.9597], ["O", 0.5217, 0.4213, 0.9078], ["O", 0.163, 0.3204, 0.654], ["Y", 0.9424, 0.9349, 0.8813], ["O", 0.8083, 0.1344, 0.9613], ["O", 0.1963, 0.8384, 0.6566], ["Y", 0.4819, 0.8184, 0.6701], ["O", 0.0811, 0.9656, 0.7675], ["O", 0.037, 0.7829, 0.8722], ["O", 0.1702, 0.4651, 0.7124], ["O", 0.2755, 0.9793, 0.9074], ["O", 0.1605, 0.3201, 0.8199], ["Y", 0.484, 0.2951, 0.7463], ["Y", 0.6183, 0.6871, 0.7411], ["O", 0.3392, 0.1771, 0.8468], ["O", 0.7438, 0.934, 0.729], ["O", 0.3044, 0.141, 0.9587], ["O", 0.8442, 0.6718, 0.6559], ["O", 0.7191, 0.1558, 0.7685], ["O", 0.2774, 0.2668, 0.7666], ["O", 0.8091, 0.617, 0.9583], ["O", 0.2329, 0.2602, 0.7092], ["O", 0.5879, 0.0741, 0.9069], ["O", 0.0868, 0.6737, 0.7294], ["Ti", 0.1838, 0.5279, 0.9399], ["O", 0.337, 0.6236, 0.6524], ["Y", 0.3605, 0.4741, 0.6849], ["Y", 0.8176, 0.362, 0.8762], ["Y", 0.4191, 0.8151, 0.8107], ["O", 0.4282, 0.4984, 0.8569], ["O", 0.9852, 0.8616, 0.922], ["O", 0.5451, 0.7108, 0.7952], ["Y", 0.9922, 0.6752, 0.9266], ["Ti", 0.9918, 0.6816, 0.8399], ["O", 0.1519, 0.3635, 0.9601], ["Ti", 0.6859, 0.1699, 0.9391], ["O", 0.4711, 0.6854, 0.7071], ["O", 0.3852, 0.8536, 0.8573], ["O", 0.7752, 0.6966, 0.777]]}, "structure_after_r2scan": {"lattice_angstrom": [[9.567, 5.524, 0.0], [-9.567, 5.524, 0.0], [0.0, 0.0, 45.72]], "sites_fractional": [["Ga", 0.0081, 0.5054, 0.6145], ["Ga", 0.1692, 0.8367, 0.6141], ["Ga", 0.001, 0.9993, 0.6105], ["Ga", 0.1696, 0.333, 0.6131], ["Ga", 0.3316, 0.6591, 0.6138], ["Ga", 0.3283, 0.1657, 0.615], ["Ga", 0.5059, 0.5029, 0.6158], ["Ga", 0.6699, 0.8381, 0.6158], ["Ga", 0.4986, 0.0043, 0.6154], ["Ga", 0.6688, 0.3338, 0.6062], ["Ga", 0.8385, 0.6727, 0.6168], ["Ga", 0.8336, 0.172, 0.6132], ["N", 0.1718, 0.6703, 0.5993], ["N", 0.3357, 0.0046, 0.5999], ["N", 0.1676, 0.1682, 0.5983], ["N", 0.3379, 0.4967, 0.5994], ["N", 0.4998, 0.8357, 0.6017], ["N", 0.4995, 0.3326, 0.6003], ["N", 0.6711, 0.671, 0.6012], ["N", 0.833, 0.0043, 0.5998], ["N", 0.6637, 0.1645, 0.5984], ["N", 0.837, 0.5032, 0.6009], ["N", 0.0007, 0.831, 0.5988], ["N", 0.0042, 0.3371, 0.5997], ["Ga", 0.168, 0.6678, 0.5572], ["Ga", 0.3336, 0.0006, 0.5575], ["Ga", 0.1671, 0.1673, 0.5564], ["Ga", 0.334, 0.4995, 0.5571], ["Ga", 0.5, 0.8337, 0.5582], ["Ga", 0.4974, 0.3331, 0.5568], ["Ga", 0.6677, 0.6677, 0.5582], ["Ga", 0.8326, 0.0001, 0.5571], ["Ga", 0.6656, 0.1641, 0.5559], ["Ga", 0.8363, 0.5032, 0.5569], ["Ga", 0.0001, 0.8322, 0.5569], ["Ga", 0.0012, 0.3342, 0.5572], ["N", 0.0, 0.5, 0.5429], ["N", 0.1667, 0.8333, 0.5429], ["N", 0.0, 0.0, 0.5429], ["N", 0.1667, 0.3333, 0.5429], ["N", 0.3333, 0.6667, 0.5429], ["N", 0.3333, 0.1667, 0.5429], ["N", 0.5, 0.5, 0.5429], ["N", 0.6667, 0.8333, 0.5429], ["N", 0.5, 0.0, 0.5429], ["N", 0.6667, 0.3333, 0.5429], ["N", 0.8333, 0.6667, 0.5429], ["N", 0.8333, 0.1667, 0.5429], ["Ga", 0.0, 0.5, 0.5001], ["Ga", 0.1667, 0.8333, 0.5001], ["Ga", 0.0, 0.0, 0.5001], ["Ga", 0.1667, 0.3333, 0.5001], ["Ga", 0.3333, 0.6667, 0.5001], ["Ga", 0.3333, 0.1667, 0.5001], ["Ga", 0.5, 0.5, 0.5001], ["Ga", 0.6667, 0.8333, 0.5001], ["Ga", 0.5, 0.0, 0.5001], ["Ga", 0.6667, 0.3333, 0.5001], ["Ga", 0.8333, 0.6667, 0.5001], ["Ga", 0.8333, 0.1667, 0.5001], ["N", 0.1667, 0.6667, 0.4861], ["N", 0.3333, 1.0, 0.4861], ["N", 0.1667, 0.1667, 0.4861], ["N", 0.3333, 0.5, 0.4861], ["N", 0.5, 0.8333, 0.4861], ["N", 0.5, 0.3333, 0.4861], ["N", 0.6667, 0.6667, 0.4861], ["N", 0.8333, 1.0, 0.4861], ["N", 0.6667, 0.1667, 0.4861], ["N", 0.8333, 0.5, 0.4861], ["N", 0.0, 0.8333, 0.4861], ["N", 1.0, 0.3333, 0.4861], ["Ga", 0.1667, 0.6667, 0.4433], ["Ga", 0.3333, 1.0, 0.4433], ["Ga", 0.1667, 0.1667, 0.4433], ["Ga", 0.3333, 0.5, 0.4433], ["Ga", 0.5, 0.8333, 0.4433], ["Ga", 0.5, 0.3333, 0.4433], ["Ga", 0.6667, 0.6667, 0.4433], ["Ga", 0.8333, 1.0, 0.4433], ["Ga", 0.6667, 0.1667, 0.4433], ["Ga", 0.8333, 0.5, 0.4433], ["Ga", 0.0, 0.8333, 0.4433], ["Ga", 1.0, 0.3333, 0.4433], ["N", 0.0, 0.5, 0.4293], ["N", 0.1667, 0.8333, 0.4293], ["N", 0.0, 0.0, 0.4293], ["N", 0.1667, 0.3333, 0.4293], ["N", 0.3333, 0.6667, 0.4293], ["N", 0.3333, 0.1667, 0.4293], ["N", 0.5, 0.5, 0.4293], ["N", 0.6667, 0.8333, 0.4293], ["N", 0.5, 0.0, 0.4293], ["N", 0.6667, 0.3333, 0.4293], ["N", 0.8333, 0.6667, 0.4293], ["N", 0.8333, 0.1667, 0.4293], ["Ga", 0.0, 0.5, 0.3865], ["Ga", 0.1667, 0.8333, 0.3865], ["Ga", 0.0, 0.0, 0.3865], ["Ga", 0.1667, 0.3333, 0.3865], ["Ga", 0.3333, 0.6667, 0.3865], ["Ga", 0.3333, 0.1667, 0.3865], ["Ga", 0.5, 0.5, 0.3865], ["Ga", 0.6667, 0.8333, 0.3865], ["Ga", 0.5, 0.0, 0.3865], ["Ga", 0.6667, 0.3333, 0.3865], ["Ga", 0.8333, 0.6667, 0.3865], ["Ga", 0.8333, 0.1667, 0.3865], ["N", 0.1667, 0.6667, 0.3725], ["N", 0.3333, 1.0, 0.3725], ["N", 0.1667, 0.1667, 0.3725], ["N", 0.3333, 0.5, 0.3725], ["N", 0.5, 0.8333, 0.3725], ["N", 0.5, 0.3333, 0.3725], ["N", 0.6667, 0.6667, 0.3725], ["N", 0.8333, 1.0, 0.3725], ["N", 0.6667, 0.1667, 0.3725], ["N", 0.8333, 0.5, 0.3725], ["N", 0.0, 0.8333, 0.3725], ["N", 1.0, 0.3333, 0.3725], ["H", 0.3333, 1.0, 0.3501], ["H", 0.1667, 0.1667, 0.3501], ["H", 0.3333, 0.5, 0.3501], ["H", 0.5, 0.8333, 0.3501], ["H", 0.6667, 0.6667, 0.3501], ["H", 0.6667, 0.1667, 0.3501], ["H", 0.8333, 0.5, 0.3501], ["H", 0.0, 0.8333, 0.3501], ["H", 1.0, 0.3333, 0.3501], ["Ga", 0.9997, 0.4998, 0.9995], ["Ga", 0.1652, 0.8328, 0.9982], ["Ga", 0.0026, 0.0043, 0.9986], ["Ga", 0.1636, 0.3323, 0.9998], ["Ga", 0.3301, 0.6641, 0.0006], ["Ga", 0.3285, 0.163, 0.9979], ["Ga", 0.4974, 0.4961, 0.0007], ["Ga", 0.6666, 0.833, 0.007], ["Ga", 0.5006, 0.0029, 0.9993], ["Ga", 0.6636, 0.3303, 0.0004], ["Ga", 0.8298, 0.6613, 0.9978], ["Ga", 0.8302, 0.1635, 0.0011], ["N", 0.1654, 0.6674, 0.0142], ["N", 0.3322, 0.998, 0.0135], ["N", 0.1673, 0.1693, 0.0144], ["N", 0.3328, 0.4993, 0.014], ["N", 0.4985, 0.833, 0.0137], ["N", 0.4966, 0.3282, 0.0139], ["N", 0.6666, 0.6654, 0.014], ["N", 0.8342, 0.9989, 0.0147], ["N", 0.6654, 0.1664, 0.0146], ["N", 0.8315, 0.4972, 0.0136], ["N", 0.9959, 0.8315, 0.0121], ["N", 0.996, 0.3317, 0.0142], ["Ga", 0.1659, 0.6673, 0.0565], ["Ga", 0.3326, 0.9999, 0.056], ["Ga", 0.1676, 0.1675, 0.0564], ["Ga", 0.3328, 0.4994, 0.0566], ["Ga", 0.498, 0.8336, 0.0573], ["Ga", 0.4988, 0.3312, 0.0564], ["Ga", 0.6673, 0.6649, 0.0573], ["Ga", 0.8358, 0.0016, 0.0576], ["Ga", 0.6664, 0.167, 0.0569], ["Ga", 0.8334, 0.4995, 0.0563], ["Ga", 0.9996, 0.8331, 0.0555], ["Ga", 0.9999, 0.3338, 0.0566], ["N", 0.0, 0.5, 0.0708], ["N", 0.1667, 0.8333, 0.0708], ["N", 0.0, 0.0, 0.0708], ["N", 0.1667, 0.3333, 0.0708], ["N", 0.3333, 0.6667, 0.0708], ["N", 0.3333, 0.1667, 0.0708], ["N", 0.5, 0.5, 0.0708], ["N", 0.6667, 0.8333, 0.0708], ["N", 0.5, 0.0, 0.0708], ["N", 0.6667, 0.3333, 0.0708], ["N", 0.8333, 0.6667, 0.0708], ["N", 0.8333, 0.1667, 0.0708], ["Ga", 0.0, 0.5, 0.1136], ["Ga", 0.1667, 0.8333, 0.1136], ["Ga", 0.0, 0.0, 0.1136], ["Ga", 0.1667, 0.3333, 0.1136], ["Ga", 0.3333, 0.6667, 0.1136], ["Ga", 0.3333, 0.1667, 0.1136], ["Ga", 0.5, 0.5, 0.1136], ["Ga", 0.6667, 0.8333, 0.1136], ["Ga", 0.5, 0.0, 0.1136], ["Ga", 0.6667, 0.3333, 0.1136], ["Ga", 0.8333, 0.6667, 0.1136], ["Ga", 0.8333, 0.1667, 0.1136], ["N", 0.1667, 0.6667, 0.1276], ["N", 0.3333, 1.0, 0.1276], ["N", 0.1667, 0.1667, 0.1276], ["N", 0.3333, 0.5, 0.1276], ["N", 0.5, 0.8333, 0.1276], ["N", 0.5, 0.3333, 0.1276], ["N", 0.6667, 0.6667, 0.1276], ["N", 0.8333, 1.0, 0.1276], ["N", 0.6667, 0.1667, 0.1276], ["N", 0.8333, 0.5, 0.1276], ["N", 0.0, 0.8333, 0.1276], ["N", 1.0, 0.3333, 0.1276], ["Ga", 0.1667, 0.6667, 0.1704], ["Ga", 0.3333, 1.0, 0.1704], ["Ga", 0.1667, 0.1667, 0.1704], ["Ga", 0.3333, 0.5, 0.1704], ["Ga", 0.5, 0.8333, 0.1704], ["Ga", 0.5, 0.3333, 0.1704], ["Ga", 0.6667, 0.6667, 0.1704], ["Ga", 0.8333, 1.0, 0.1704], ["Ga", 0.6667, 0.1667, 0.1704], ["Ga", 0.8333, 0.5, 0.1704], ["Ga", 0.0, 0.8333, 0.1704], ["Ga", 1.0, 0.3333, 0.1704], ["N", 0.0, 0.5, 0.1844], ["N", 0.1667, 0.8333, 0.1844], ["N", 0.0, 0.0, 0.1844], ["N", 0.1667, 0.3333, 0.1844], ["N", 0.3333, 0.6667, 0.1844], ["N", 0.3333, 0.1667, 0.1844], ["N", 0.5, 0.5, 0.1844], ["N", 0.6667, 0.8333, 0.1844], ["N", 0.5, 0.0, 0.1844], ["N", 0.6667, 0.3333, 0.1844], ["N", 0.8333, 0.6667, 0.1844], ["N", 0.8333, 0.1667, 0.1844], ["Ga", 0.0, 0.5, 0.2272], ["Ga", 0.1667, 0.8333, 0.2272], ["Ga", 0.0, 0.0, 0.2272], ["Ga", 0.1667, 0.3333, 0.2272], ["Ga", 0.3333, 0.6667, 0.2272], ["Ga", 0.3333, 0.1667, 0.2272], ["Ga", 0.5, 0.5, 0.2272], ["Ga", 0.6667, 0.8333, 0.2272], ["Ga", 0.5, 0.0, 0.2272], ["Ga", 0.6667, 0.3333, 0.2272], ["Ga", 0.8333, 0.6667, 0.2272], ["Ga", 0.8333, 0.1667, 0.2272], ["N", 0.1667, 0.6667, 0.2412], ["N", 0.3333, 1.0, 0.2412], ["N", 0.1667, 0.1667, 0.2412], ["N", 0.3333, 0.5, 0.2412], ["N", 0.5, 0.8333, 0.2412], ["N", 0.5, 0.3333, 0.2412], ["N", 0.6667, 0.6667, 0.2412], ["N", 0.8333, 1.0, 0.2412], ["N", 0.6667, 0.1667, 0.2412], ["N", 0.8333, 0.5, 0.2412], ["N", 0.0, 0.8333, 0.2412], ["N", 1.0, 0.3333, 0.2412], ["H", 0.3333, 1.0, 0.2635], ["H", 0.1667, 0.1667, 0.2635], ["H", 0.3333, 0.5, 0.2635], ["H", 0.5, 0.8333, 0.2635], ["H", 0.6667, 0.6667, 0.2635], ["H", 0.6667, 0.1667, 0.2635], ["H", 0.8333, 0.5, 0.2635], ["H", 0.0, 0.8333, 0.2635], ["H", 1.0, 0.3333, 0.2635], ["O", 0.8253, 0.0271, 0.791], ["Y", 0.3053, 0.3092, 0.8884], ["Y", 0.9846, 0.1851, 0.9299], ["O", 0.9661, 0.1272, 0.6888], ["Y", 0.62, 0.9292, 0.879], ["O", 0.0241, 0.5232, 0.9594], ["O", 0.5232, 0.49, 0.9619], ["Y", 0.0577, 0.1024, 0.8], ["O", 0.6743, 0.8551, 0.656], ["O", 0.0514, 0.3971, 0.7665], ["O", 0.1936, 0.4196, 0.9051], ["O", 0.1185, 0.783, 0.8215], ["Ti", 0.4954, 0.2425, 0.8282], ["O", 0.1634, 0.8387, 0.9579], ["Y", 0.0378, 0.4238, 0.8148], ["O", 0.829, 0.2422, 0.8342], ["O", 0.015, 0.1464, 0.7494], ["Y", 0.237, 0.9342, 0.8605], ["O", 0.5347, 0.1133, 0.8133], ["O", 0.8151, 0.2216, 0.6503], ["O", 0.9665, 0.9505, 0.8346], ["O", 0.6885, 0.4226, 0.7568], ["Y", 0.8762, 0.414, 0.7444], ["Y", 0.6334, 0.5517, 0.8722], ["O", 0.3255, 0.5052, 0.7606], ["O", 0.3146, 0.0649, 0.7358], ["Y", 0.6789, 0.193, 0.6865], ["Ti", 0.8265, 0.0905, 0.7489], ["O", 0.5243, 0.4889, 0.6552], ["O", 0.7787, 0.6146, 0.8323], ["O", 0.1708, 0.6484, 0.9116], ["Ti", 0.7339, 0.5254, 0.7913], ["O", 0.2951, 0.8148, 0.7007], ["O", 0.7051, 0.7788, 0.8667], ["O", 0.7735, 0.5118, 0.9039], ["O", 0.8313, 0.4295, 0.6951], ["Y", 0.2649, 0.6628, 0.7349], ["O", 0.2819, 0.7849, 0.7728], ["O", 0.5275, 0.2414, 0.7002], ["O", 0.9125, 0.5398, 0.7929], ["O", 0.0415, 0.5288, 0.6537], ["Ti", 0.1518, 0.0037, 0.9356], ["O", 0.1238, 0.1162, 0.9046], ["O", 0.8332, 0.0443, 0.8968], ["O", 0.6179, 0.3403, 0.8558], ["O", 0.0941, 0.9767, 0.7013], ["O", 0.8328, 0.219, 0.7197], ["Y", 0.3221, 0.0198, 0.6862], ["Ti", 0.638, 0.4609, 0.9396], ["O", 0.2944, 0.1584, 0.6544], ["Y", 0.8457, 0.8882, 0.6852], ["O", 0.9778, 0.509, 0.8547], ["Ti", 0.7136, 0.1122, 0.8091], ["Y", 0.2934, 0.6162, 0.8757], ["O", 0.4598, 0.7668, 0.904], ["O", 0.3203, 0.6637, 0.9602], ["O", 0.8587, 0.3023, 0.9202], ["Y", 0.996, 0.3417, 0.6795], ["Y", 0.6818, 0.5097, 0.6882], ["O", 0.6525, 0.3124, 0.9582], ["Y", 0.076, 0.7614, 0.7732], ["Ti", 0.1568, 0.0725, 0.7378], ["O", 0.0047, 0.993, 0.6498], ["Y", 0.0404, 0.6842, 0.6824], ["O", 0.2573, 0.5879, 0.8258], ["Ti", 0.1732, 0.3496, 0.7467], ["Ti", 0.1249, 0.1435, 0.6742], ["O", 0.7709, 0.7045, 0.7124], ["Y", 0.3646, 0.4716, 0.8088], ["Y", 0.3569, 0.8596, 0.9304], ["O", 0.5134, 0.4801, 0.7192], ["O", 0.6289, 0.9406, 0.8296], ["Y", 0.7424, 0.8182, 0.8175], ["O", 0.5039, 0.0231, 0.6571], ["O", 0.5304, 0.3929, 0.8027], ["O", 0.5222, 0.0139, 0.9595], ["O", 0.0194, 0.0454, 0.9601], ["O", 0.5072, 0.4098, 0.9085], ["O", 0.1658, 0.32, 0.6544], ["Y", 0.9271, 0.9249, 0.8825], ["O", 0.8034, 0.129, 0.9616], ["O", 0.1807, 0.8475, 0.6533], ["Y", 0.4689, 0.8141, 0.6753], ["O", 0.0691, 0.9504, 0.7683], ["O", 0.0141, 0.7641, 0.8741], ["O", 0.1651, 0.4476, 0.7125], ["O", 0.2635, 0.9693, 0.907], ["O", 0.1439, 0.3063, 0.8193], ["Y", 0.4634, 0.2929, 0.7428], ["Y", 0.6092, 0.6871, 0.7426], ["O", 0.3252, 0.1619, 0.8464], ["O", 0.725, 0.9272, 0.73], ["O", 0.2969, 0.1329, 0.9589], ["O", 0.853, 0.6756, 0.6572], ["O", 0.7449, 0.1854, 0.7715], ["O", 0.2577, 0.2419, 0.7673], ["O", 0.8022, 0.6115, 0.9587], ["O", 0.2369, 0.251, 0.7108], ["O", 0.6107, 0.1107, 0.9028], ["O", 0.0445, 0.6355, 0.7327], ["Ti", 0.173, 0.5204, 0.9404], ["O", 0.3482, 0.629, 0.6528], ["Y", 0.3603, 0.4731, 0.6855], ["Y", 0.7904, 0.3303, 0.8783], ["Y", 0.402, 0.8014, 0.811], ["O", 0.4151, 0.4912, 0.8582], ["O", 0.9758, 0.8541, 0.9232], ["O", 0.5281, 0.699, 0.7962], ["Y", 0.9795, 0.6638, 0.9259], ["Ti", 0.9645, 0.6588, 0.8419], ["O", 0.1463, 0.3589, 0.9608], ["Ti", 0.6886, 0.1744, 0.939], ["O", 0.454, 0.6844, 0.7113], ["O", 0.3677, 0.8444, 0.8572], ["O", 0.7652, 0.6887, 0.7781]]}, "definitions": "The barrier for holes is the channel's valence edge less the insulator's, and that for electrons is the insulator's conduction edge less the channel's. By our own rule, the glass's valence edge passes over one filled level for every 20 anions, which in oxides usually puts it 0.2 to 0.7 eV under the highest, and with nitrogen can put it further. Its conduction edge passes over up to as many empty levels that are spread over fewer than ten atoms.", "run_times": ["r²SCAN and HSE06 on the channel's crystal (4 atoms): 11 s on 16 vCPUs (Intel Xeon).", "melt, quench and vibrations of the glass with PET-MAD, 6 runs (98 atoms): 1,587 to 1,662 s each on 4 vCPUs (AMD EPYC).", "r²SCAN relaxation of the glass in the DFT code, 6 runs (98 atoms): 84 to 285 s each on 16 vCPUs (AMD EPYC).", "levels of the glass in the DFT code, once with HSE06 and twice with dielectric-dependent PBE0, 6 runs (98 atoms): 215 to 351 s each on 16 vCPUs (AMD EPYC).", "melt and quench of the insulator on the channel with PET-MAD, 10 runs (283 atoms): 830 to 1,742 s each on 16 vCPUs (AMD EPYC, Intel Xeon).", "r²SCAN relaxation of the stack in the DFT code, 10 runs (373 atoms): 442 to 1,007 s each on 16 vCPUs (AMD EPYC, Intel Xeon)."]}